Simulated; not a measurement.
{"material": "amorphous SiO₂/largely crystalline HfO₂ with an oxide layer of 50% In and 50% Li", "family": "dipole layers between amorphous silica and largely crystalline hafnia", "design": {"dopant": "Li", "codopant": "In", "share": 50}, "added_cations_1e14_per_cm2": {"In": 3.63, "Li": 3.63}, "method": "Learned potentials made this structure. NEP89 quenched the two films, and PET-MAD relaxed them, and then, with every mass set to 25 u, melted the middle of the stack at 5000 K, held it at 3200 K for 4.5 ps, cooled it to 1400 K in 9 ps and then to 100 K, and relaxed it. r²SCAN at 500 eV (PAW, Γ point, dipole correction) then relaxed it for up to 12 steps, towards 0.12 eV/Å. Atoms tagged 0 stayed where the potentials put them, and those tagged 2 moved as one body. The undoped stacks' and crystalline oxides' values were calculated beforehand in the DFT code, with the same PAW files. A threshold shift is the vacuum step of a blank, which is the same stack with a layer of HfO₂, less this stack's.", "check_against_measurements": "This method missed its check: for six elements, differences between mean shifts were 0.32 V off, where 0.25 was allowed and predicting no change gives 0.44. That supports a large change's direction, and not its size. The other quantities are unchecked. No measured shift was compared for In. No measured shift was compared for Li.", "limits": "There is no silicon channel, gate metal or fixed charge, and the layer was put at the interface by hand. The potentials have no explicit long-range electrostatics. PET-MAD's energies favour large dipoles more than r²SCAN's do, so it probably exaggerates differences between layers. The slab's free faces can set its gap. The melt's height is fixed by an assumed volume for each oxide, which the added thickness mostly repeats.", "note": "This is one small glass. Its step scatters from glass to glass by 0.6 to 1.2 V, depending on the layer, so only the mean of many is a prediction. A state's shares are as the DFT code divides it among the atoms, and another division would give other shares.", "zero_of_the_shifts": "The blank only adds HfO₂ to HfO₂, which should shift nothing, yet its vacuum step lies 0.26 ± 0.05 V from that of the stack with no layer, for an unknown cause. So the zero of these shifts is unsure by about that much, and those from the blank were mostly more negative than the measured ones.", "threshold_shift_of_all_cells_V": {"mean": -0.662, "standard_error": 0.074, "cells": 127, "mean_from_the_stack_with_no_layer": -0.394}, "r2SCAN": {"vacuum_step_hafnia_less_silica_eV": -0.454, "slab_gap_eV": 2.652, "highest_filled_state_shares": {"O": 0.96, "Si": 0.0, "Hf": 0.04, "Li": 0.0, "In": 0.0}, "lowest_empty_state_shares": {"O": 0.49, "Si": 0.04, "Hf": 0.03, "Li": 0.02, "In": 0.43}, "threshold_shift_V": -1.931, "largest_force_left_eV_per_angstrom": 0.052, "dopants": {"In": {"effective_coordination_number": 4.35, "oxygen_bond_angstrom": 2.114, "share_of_its_oxygens_on_Si": 0.47, "share_of_its_oxygens_on_Hf": 0.76}, "Li": {"effective_coordination_number": 3.14, "oxygen_bond_angstrom": 2.007, "share_of_its_oxygens_on_Si": 0.46, "share_of_its_oxygens_on_Hf": 0.85}}, "Si_O_Si_bridges": 39, "oxygens_on_one_Si": 18, "O_O_bonds": 0}, "structure_from_the_learned_potentials": {"cell_angstrom": [10.5, 10.5, 28.0], "elements": "O Si Si Si O O O Si O O O Si Si O Si O Si Si Si O Si O O Si O O O Si Si O O O O O Si O O Si O O Si O O O O Si O O Si O O O O Si O Si O O O Si Si O O Si O O O O O O O O Hf O O Hf O O O O Hf O O Hf Hf O Hf O O O Hf O Hf O O O O O Hf O Hf O O O Hf O O Hf O O Hf Hf O O Hf O O O O Hf Hf O O O O Hf O Hf O O Hf O O O Hf O O O Hf O Hf O O Hf O Li O O O O Li Li In In In Li O O O In", "tags": "1110001111100100011011100101100111000101100000110010101100000111001000012121221112122112221111122121211122121111212222112211112222121122222211211111111111111111", "positions_angstrom": [[2.101, 2.66, 10.894], [3.132, 3.891, 10.947], [6.38, 7.436, 9.034], [1.159, 3.825, 5.836], [6.919, 7.622, 5.852], [6.469, 1.469, 6.073], [9.882, 4.395, 9.823], [8.791, 3.713, 10.89], [3.289, 8.678, 11.004], [7.698, 10.439, 11.042], [2.296, 10.42, 12.922], [8.874, 3.632, 6.161], [10.361, 4.846, 8.336], [7.441, 1.473, 16.056], [3.841, 4.795, 5.64], [1.033, 4.197, 7.423], [7.846, 0.888, 6.75], [8.225, 0.95, 9.878], [4.277, 9.588, 9.969], [4.77, 3.497, 5.241], [7.794, 9.977, 12.629], [9.829, 0.87, 9.868], [2.052, 8.159, 16.933], [8.081, 8.376, 6.735], [1.217, 0.791, 8.072], [7.735, 9.138, 15.85], [1.856, 8.238, 7.253], [2.589, 9.058, 18.201], [0.482, 10.489, 9.234], [8.982, 2.022, 6.455], [10.392, 9.069, 8.705], [5.089, 5.902, 11.896], [5.431, 8.505, 9.753], [7.95, 2.499, 10.243], [2.26, 1.358, 6.97], [3.602, 4.779, 7.239], [3.718, 9.927, 8.463], [8.605, 1.54, 14.898], [2.317, 4.683, 5.047], [8.841, 3.14, 14.677], [10.26, 7.861, 13.158], [7.567, 8.204, 8.295], [1.594, 2.268, 5.821], [10.159, 4.002, 5.21], [4.715, 6.122, 5.318], [6.066, 3.047, 6.124], [6.459, 9.269, 13.145], [4.63, 0.446, 10.728], [0.318, 7.854, 7.729], [0.245, 6.421, 8.502], [1.49, 10.276, 10.469], [8.157, 9.908, 6.194], [0.348, 8.226, 14.655], [4.162, 3.597, 8.181], [9.812, 3.486, 12.096], [6.712, 5.953, 11.707], [7.372, 3.883, 5.599], [3.384, 2.216, 7.782], [7.768, 0.681, 8.336], [3.17, 9.232, 7.087], [5.41, 7.195, 6.328], [4.172, 3.994, 9.725], [7.02, 6.608, 10.257], [1.969, 9.376, 11.707], [5.585, 6.609, 7.843], [2.811, 0.039, 6.193], [0.998, 8.178, 12.13], [9.612, 7.793, 6.608], [8.996, 4.578, 7.484], [4.389, 8.449, 6.396], [5.712, 3.369, 7.696], [1.55, 8.368, 19.261], [4.322, 10.471, 22.524], [4.082, 5.766, 18.215], [5.795, 10.472, 21.139], [5.298, 7.168, 18.949], [3.03, 8.729, 22.896], [8.315, 6.971, 20.945], [4.134, 8.82, 18.628], [6.906, 8.615, 19.247], [1.747, 3.769, 15.744], [8.318, 3.472, 20.946], [5.986, 4.64, 14.649], [4.323, 3.472, 22.527], [6.907, 5.225, 21.431], [3.644, 4.414, 15.541], [0.792, 4.758, 12.485], [5.79, 6.973, 21.137], [0.224, 1.722, 22.947], [0.223, 8.723, 22.949], [4.286, 5.199, 13.659], [1.237, 3.481, 13.882], [7.942, 4.924, 14.55], [8.959, 2.311, 18.43], [1.445, 5.078, 19.335], [3.069, 10.473, 20.938], [5.47, 8.721, 22.952], [8.173, 0.813, 13.498], [9.574, 3.472, 22.527], [6.646, 1.288, 19.15], [1.656, 5.226, 21.425], [1.122, 1.953, 19.313], [7.573, 4.57, 11.591], [8.363, 6.516, 15.581], [1.66, 1.724, 21.424], [0.539, 6.975, 21.134], [9.636, 7.68, 17.591], [6.91, 1.722, 21.432], [5.229, 3.299, 17.774], [9.859, 10.255, 17.792], [7.131, 2.573, 17.645], [8.042, 6.315, 17.674], [5.794, 3.473, 21.14], [9.594, 5.38, 18.526], [1.659, 8.724, 21.422], [0.544, 10.474, 21.133], [0.221, 5.224, 22.95], [5.468, 5.223, 22.953], [1.99, 1.798, 15.894], [0.803, 1.244, 17.458], [9.572, 6.973, 22.527], [8.321, 10.466, 20.946], [6.761, 5.636, 19.199], [4.495, 7.019, 14.716], [3.968, 3.495, 12.361], [10.316, 3.585, 19.137], [3.067, 3.474, 20.943], [9.577, 10.47, 22.526], [8.281, 5.225, 22.9], [8.284, 1.724, 22.901], [9.591, 9.087, 16.126], [3.027, 5.228, 22.896], [2.376, 0.094, 17.894], [0.49, 3.313, 17.238], [6.908, 8.723, 21.43], [3.063, 6.982, 20.941], [0.542, 3.475, 21.134], [3.031, 1.725, 22.895], [4.32, 6.974, 22.525], [5.471, 1.722, 22.953], [0.83, 6.609, 18.203], [10.035, 6.244, 13.049], [8.281, 8.722, 22.903], [5.212, 4.958, 16.751], [2.259, 5.237, 11.083], [4.615, 0.051, 19.496], [7.405, 4.493, 16.759], [6.105, 6.936, 17.037], [2.362, 5.909, 13.561], [9.966, 0.704, 15.4], [1.158, 1.123, 14.356], [3.968, 3.971, 19.254], [6.469, 7.907, 14.73], [3.357, 1.414, 11.956], [2.326, 7.161, 15.197], [3.483, 6.769, 11.148], [7.251, 6.474, 13.162], [9.055, 8.883, 12.819], [1.287, 5.744, 16.417], [8.108, 10.303, 18.851]]}, "structure_after_r2SCAN": {"cell_angstrom": [10.5, 10.5, 28.0], "elements": "O Si Si Si O O O Si O O O Si Si O Si O Si Si Si O Si O O Si O O O Si Si O O O O O Si O O Si O O Si O O O O Si O O Si O O O O Si O Si O O O Si Si O O Si O O O O O O O O Hf O O Hf O O O O Hf O O Hf Hf O Hf O O O Hf O Hf O O O O O Hf O Hf O O O Hf O O Hf O O Hf Hf O O Hf O O O O Hf Hf O O O O Hf O Hf O O Hf O O O Hf O O O Hf O Hf O O Hf O Li O O O O Li Li In In In Li O O O In", "tags": "1110001111100100011011100101100111000101100000110010101100000111001000012121221112122112221111122121211122121111212222112211112222121122222211211111111111111111", "positions_angstrom": [[2.107, 2.573, 10.856], [3.132, 3.808, 10.898], [6.387, 7.43, 9.03], [1.159, 3.825, 5.836], [6.919, 7.622, 5.852], [6.469, 1.469, 6.073], [9.894, 4.359, 9.818], [8.777, 3.661, 10.864], [3.277, 8.612, 10.943], [7.686, 10.331, 10.972], [2.278, 10.312, 12.886], [8.874, 3.632, 6.161], [10.361, 4.846, 8.336], [7.516, 1.299, 15.955], [3.841, 4.795, 5.64], [1.033, 4.197, 7.423], [7.846, 0.888, 6.75], [8.22, 0.903, 9.877], [4.276, 9.563, 9.964], [4.77, 3.497, 5.241], [7.769, 9.873, 12.561], [9.826, 0.858, 9.879], [2.215, 7.988, 16.798], [8.081, 8.376, 6.735], [1.217, 0.791, 8.072], [7.793, 8.989, 15.818], [1.856, 8.238, 7.253], [2.78, 8.918, 18.024], [0.482, 10.49, 9.231], [8.982, 2.022, 6.455], [10.392, 9.069, 8.705], [5.113, 5.831, 11.81], [5.445, 8.5, 9.742], [7.922, 2.445, 10.249], [2.26, 1.358, 6.97], [3.602, 4.779, 7.239], [3.718, 9.927, 8.463], [8.649, 1.398, 14.773], [2.317, 4.683, 5.047], [8.896, 2.995, 14.59], [10.261, 7.765, 13.03], [7.567, 8.204, 8.295], [1.594, 2.268, 5.821], [10.159, 4.002, 5.21], [4.715, 6.122, 5.318], [6.066, 3.047, 6.124], [6.443, 9.178, 13.105], [4.608, 0.406, 10.75], [0.318, 7.854, 7.729], [0.245, 6.421, 8.502], [1.512, 10.265, 10.438], [8.157, 9.908, 6.194], [0.418, 8.111, 14.501], [4.162, 3.597, 8.181], [9.776, 3.409, 12.075], [6.732, 5.928, 11.666], [7.372, 3.883, 5.599], [3.384, 2.216, 7.782], [7.768, 0.681, 8.336], [3.17, 9.232, 7.087], [5.41, 7.195, 6.328], [4.212, 3.944, 9.724], [7.056, 6.6, 10.229], [1.96, 9.309, 11.64], [5.585, 6.609, 7.843], [2.811, 0.039, 6.193], [0.955, 8.109, 11.962], [9.612, 7.793, 6.608], [8.996, 4.578, 7.484], [4.389, 8.449, 6.396], [5.712, 3.369, 7.696], [1.766, 8.234, 19.108], [4.575, 10.312, 22.346], [4.244, 5.602, 18.101], [6.047, 10.313, 20.962], [5.451, 7.007, 18.822], [3.282, 8.569, 22.719], [8.567, 6.811, 20.767], [4.331, 8.675, 18.434], [7.11, 8.434, 19.069], [1.861, 3.632, 15.596], [8.57, 3.312, 20.768], [6.093, 4.567, 14.525], [4.575, 3.312, 22.349], [7.159, 5.065, 21.253], [3.761, 4.27, 15.43], [0.806, 4.661, 12.366], [6.042, 6.813, 20.959], [0.476, 1.562, 22.77], [0.475, 8.563, 22.772], [4.368, 5.113, 13.594], [1.253, 3.39, 13.758], [8.061, 4.815, 14.436], [9.15, 2.153, 18.253], [1.642, 4.919, 19.152], [3.321, 10.313, 20.761], [5.723, 8.561, 22.774], [8.144, 0.736, 13.371], [9.827, 3.312, 22.35], [6.836, 1.135, 18.996], [1.908, 5.067, 21.247], [1.324, 1.802, 19.142], [7.574, 4.539, 11.54], [8.565, 6.384, 15.461], [1.912, 1.564, 21.246], [0.791, 6.815, 20.956], [9.799, 7.561, 17.466], [7.162, 1.562, 21.254], [5.384, 3.128, 17.628], [10.04, 10.107, 17.608], [7.302, 2.446, 17.513], [8.218, 6.191, 17.54], [6.047, 3.313, 20.962], [9.77, 5.225, 18.356], [1.911, 8.565, 21.245], [0.796, 10.314, 20.956], [0.473, 5.064, 22.772], [5.72, 5.064, 22.775], [2.074, 1.649, 15.68], [0.968, 1.096, 17.307], [9.825, 6.813, 22.349], [8.573, 10.306, 20.769], [6.937, 5.472, 19.024], [4.517, 6.94, 14.583], [3.961, 3.424, 12.317], [10.499, 3.44, 19.002], [3.319, 3.315, 20.765], [9.83, 10.31, 22.348], [8.533, 5.065, 22.723], [8.536, 1.565, 22.724], [9.663, 8.941, 15.976], [3.279, 5.068, 22.718], [2.555, -0.056, 17.685], [0.67, 3.165, 17.108], [7.16, 8.563, 21.252], [3.315, 6.822, 20.763], [0.794, 3.315, 20.957], [3.283, 1.565, 22.718], [4.572, 6.814, 22.347], [5.723, 1.562, 22.775], [0.992, 6.478, 18.066], [10.041, 6.151, 12.908], [8.533, 8.562, 22.725], [5.364, 4.794, 16.632], [2.243, 5.15, 10.946], [4.898, -0.091, 19.293], [7.549, 4.362, 16.603], [6.238, 6.774, 16.872], [2.415, 5.794, 13.403], [9.996, 0.525, 15.199], [1.121, 0.998, 14.203], [4.007, 3.806, 19.018], [6.481, 7.814, 14.697], [3.338, 1.356, 11.998], [2.362, 7.055, 15.027], [3.451, 6.693, 11.153], [7.277, 6.441, 13.112], [9.041, 8.79, 12.767], [1.387, 5.61, 16.261], [8.279, 10.143, 18.666]]}, "run_times": ["melt and quench of 2 cells with the learned potential PET-MAD, 64 runs (160 atoms): 4,083 to 8,524 s each on 4 vCPUs (AMD EPYC).", "r²SCAN relaxation, 127 runs (160 atoms): 105 to 904 s each on 16 vCPUs (AMD EPYC, Intel Xeon).", "HSE06 single point, 4 runs (160 atoms): 442 to 1,433 s each on 16 vCPUs (AMD EPYC, Intel Xeon)."]}